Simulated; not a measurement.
{"formula": "Sr4OF6", "space_group": "P4_2/nmc", "property": "refractive index and optical absorption", "method": {"name": "r²SCAN by independent particles, moved to HSE06's gap, without excitons, local fields, phonons or spin–orbit coupling", "program": "dft", "known_error": "In our tests on 54 crystals with direct gaps over 1.2 eV, it missed the refractive index measured below the gap by 3% on average, while Abbe numbers were about a quarter too high, and absorption near the edge was often only half the measured."}, "notes": ["The remaining notes are on the crystal's structure and ground state.", "The gap of a halide in r²SCAN is typically 25 to 35% too narrow, by our tests."], "structure": {"origin_choice": 2, "cell": {"a": 8.14, "c": 5.828}, "sites": [["Sr", "8g", 0.25, 0.0051, 0.046], ["O", "2a", 0.75, 0.25, 0.75], ["F", "4d", 0.25, 0.25, 0.2927], ["F", "8f", 0.5306, 0.4694, 0.25]], "relaxed_in": "r²SCAN", "starting_structure": "a calculated one from the Open Quantum Materials Database"}, "values": {"refractive_index_at_long_wavelengths": 1.51, "electronic_permittivity": 2.28, "refractive_index_at_589_nm": 1.52, "birefringence_at_long_wavelengths": 0.001, "birefringence_at_589_nm": 0.003, "abbe_number": 66, "onset_of_direct_absorption_at_1_per_μm_eV": 5.57, "onset_above_band_gap_eV": 0.11, "onset_of_direct_absorption_at_10_per_μm_eV": 6.62, "direct_absorption_at_589_nm_per_μm": 0, "efficiency_of_an_ideal_solar_cell_0.5_μm_thick_by_direct_absorption_percent": 0.0}, "ground_state": {"method": "r²SCAN", "program": "dft", "energy_above_hull_meV_per_atom": 36, "magnetic_order": "none"}, "notes_on_the_results": {"notes": ["Every transition is moved up by 1.09 eV, which makes the least direct gap 5.47 eV, as in HSE06. That is also its band gap.", "The transition across r²SCAN's least direct gap, at Γ, is weak: its Kane energy 2|p|²/m is 0.59 eV, as a mean over polarisations (0.88 across c and 0.00 along c). That is summed over the 4 transitions within about 0.03 eV of the lowest. The first transition at that point whose mean Kane energy is 1 eV or more lies 1.99 eV higher.", "The polarisations' onsets lie close together: their spread, from where one reaches 1 per μm to where all do, is 0.07 eV.", "Up to 12 eV, the mean ε₂, smoothed, has peaks of 0.49 at 6.7 eV, 1.2 at 8.3 eV, 1.7 at 11.1 eV and 2.4 at 11.7 eV.", "The onsets share the error of HSE06's gap. In our tests on crystals other than halides to which it gave 4 to 6 eV, HSE06 missed 14 measured band gaps by 0.4 eV on average, nearly always too narrow, and 28 edges of absorption by as much, either way."]}, "run_times": {"this_property": ["HSE06 single point (22 atoms, 16 k-points): 14 s on 16 vCPUs (AMD EPYC).", "r²SCAN single point with independent-particle optics, 2 runs (22 atoms, 48 k-points): 22 s (1 k-point for the optics, 82 empty bands) and 7.2 min (117 empty bands) on 4 vCPUs (AMD EPYC).", "Together these used 34 vCPU-minutes."]}}